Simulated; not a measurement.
{"fragment": "RuO2", "formula": "RuO2", "face": "RuAl(100)", "about": "Part of a network of reactions for the thermal atomic layer deposition of RuAl on itself. The slab was cut from the crystal at rev-vdW-DF2's lattice (a = 2.993 Å), and is 8.8 Å thick, with its lowest 57% of atoms held and Al outermost. In rev-vdW-DF2 it had the lowest surface energy of 8 endings of 5 low-index faces that aren't polar, each in its smallest cell, at chemical potentials midway between those of the film's equilibria with its two neighbouring solids. In rev-vdW-DF2's tests of this slab with Cl, CO and an adatom, a finer k-mesh than the energies' moved an energy of adsorption by up to 0.02 eV (0.9%), a wider cell (where the site was the same) by 0.02 eV (0.9%), and more held layers by 0.02 eV (1.2%), where the percentages are of those energies' mean size.", "method": "Plane-wave PAW DFT. rev-vdW-DF2 made the structures and vibrations, from starts that learned potentials proposed, and r²SCAN+rVV10, optB88-vdW and RPBE are single points on those structures. optB88-vdW is close kin to rev-vdW-DF2, so their agreement shows little, and RPBE has no dispersion, so it binds large fragments too weakly. A star marks what is adsorbed. Each fragment is alone in its cell on a clean face, where a film that grows is crowded and rough. Energies are electronic, with no zero-point energy unless they say so. The slab is Al48Ru36, with its lowest 48 atoms held, in a cell of 1.07 nm² by 25 Å, with a dipole correction. Its k-mesh is 2×2 shifted for structures and 3×3 for energies, which are extrapolated from a Gaussian smearing of 0.2 eV. Each energy had a search for lower electronic states. rev-vdW-DF2's also tested for a magnet, and the other methods have spin only where it found one. Free molecules and solids were relaxed in rev-vdW-DF2 too, in cells and meshes of their own, and each method has one cutoff for them and the slab. Atoms count as bonded within 1.22 times the sum of their covalent radii plus 0.1 Å, and hollows of different stacking aren't told apart. Wavenumbers are with the slab held still, so by the reduced mass the stretch of a bond to one of its atoms is too low, by up to about half where that atom is much the lighter.", "search": "The learned potential PET-MAD relaxed 112 starts, which were made by docking it at random sites. It then tried 64 changes to the lowest. Another learned potential relaxed 144 more starts. DFT relaxed 3 of the proposed structures.", "known_errors": ["Against 9 binding energies of H, O and small molecules on Ru, Rh and Ir, derived from measurements, the mean absolute error was 0.33 eV (29% of the mean size) in rev-vdW-DF2, 0.49 (43%) in r²SCAN+rVV10, 0.33 (29%) in optB88-vdW and 0.29 (25%) in RPBE. In rev-vdW-DF2, all of them were too strong. RPBE's error is mostly that of NH₃ and two alkanes, which it binds too weakly or not at all. In rev-vdW-DF2, 7 differences between them of over 0.2 eV (0.61 on average) were 25% off, and 100% had the right sign. So rev-vdW-DF2 missed our pass mark (0.2 eV and 25%, with differences under 50% off and 85% right in sign). Trends between faces are barely tested. No measured case had a halogen, a precursor or a large ligand, or was on Mo or a compound.", "In all 26 whole reactions that were checked against tabulated enthalpies (of metal halides, carbonyls and RuO₄), all four methods put the way from the gaseous precursor to the film too far uphill, by a mean 1.6 to 1.9 eV a molecule (47% to 57% of the mean size). Their spread doesn't show this error, and how it's shared among the steps is unknown.", "A random 75 early fragments were searched again, about three times as hard and from another seed. In rev-vdW-DF2 that found a state over 0.1 eV lower (3% of a mean formation energy) in 6 of them, by at most 0.8 eV. The larger ones among them had had about 50 to 65 starts on PET-MAD, where later ones have 112."], "first_starts_that_became_something_else_on_PET-MAD": {"RuO* + O*": 12}, "adsorption_energy_eV": {"reaction": "RuO2(g) → RuO2*", "rev-vdW-DF2": -6.31, "r²SCAN+rVV10": -6.8, "optB88-vdW": -6.43, "RPBE": -5.4, "range": "1.40 eV, 22% of their mean size (0.49 eV without RPBE)", "signs": "agree"}, "formation_energy_eV": {"reaction": "Ru(solid) + 2 H2O(g) → RuO2* + 2 H2(g)", "rev-vdW-DF2": -0.28, "r²SCAN+rVV10": -0.3, "optB88-vdW": -0.67, "RPBE": -0.12, "range": "0.55 eV, 161% of their mean size (0.39 eV without RPBE)", "signs": "agree"}, "desorption": {"about": "Whole, by detailed balance with an ideal gas, assuming that every collision sticks with no barrier, on 15 sites a nm². It may react sooner. The adsorbate's atoms vibrate harmonically on a rigid slab, with imaginary modes and those under 50 cm⁻¹ raised to that, which understates the entropy of what is loosely bound.", "°C": [200, 300, 400], "rev-vdW-DF2_zero_point_change_on_adsorbing_eV": 0.05, "free_energy_of_adsorption_at_10_Pa_eV": {"rev-vdW-DF2": [-4.95, -4.68, -4.42], "r²SCAN+rVV10": [-5.44, -5.17, -4.9], "optB88-vdW": [-5.07, -4.8, -4.53], "RPBE": [-4.04, -3.76, -3.5]}, "log10_rate_constant_per_s": {"rev-vdW-DF2": [-48.9, -37.4, -29.3], "r²SCAN+rVV10": [-54.1, -41.6, -32.9], "optB88-vdW": [-50.2, -38.4, -30.2], "RPBE": [-39.1, -29.3, -22.4], "range": [15.0, 12.3, 10.5], "range_without_RPBE": [5.2, 4.2, 3.6]}}, "in_rev-vdW-DF2": {"bonded": "Ru to 4 Al and 1 Ru; O to 1 Al (×2)", "bonds_to_the_slab_Å": {"Ru1–Al(s)": [2.59, 2.59, 2.66, 2.66], "Ru1–Ru(s)": [2.85], "O2–Al(s)": [1.78], "O3–Al(s)": [1.78]}, "own_bonds_Å": {"Ru1–O2": 1.89, "Ru1–O3": 1.89}, "bader_charge_e": -2.49, "bader_charges_e": {"Ru1": -0.02, "O2": -1.23, "O3": -1.23}, "work_function_eV": {"clean": 3.36, "with_it": 4.32}, "d_band_centre_of_the_bonded_atoms_when_clean_eV": -1.24, "moment_of_the_cell_μB": 1.73, "largest_move_of_a_slab_atom_Å": 0.22, "wavenumbers_cm-1": "100 117 125 147 161 484 491 595 625", "poses_and_their_eV_above_it_on_the_structures_mesh": [["Ru to 4 Al and 1 Ru; O to 1 Al (×2)", 0.0], ["Ru to 4 Al and 1 Ru; O to 2 Al; O to 1 Al", 0.44], ["Ru to 4 Al and 1 Ru; O to 2 Al (×2)", 0.63]], "structure_Å": "Ru1 0.00 0.00 1.64; O2 -1.83 -0.37 1.93; O3 1.83 0.37 1.93; Ru(s) 0.00 0.00 -1.21; Al(s) -0.41 2.05 0.10; Al(s) 2.19 0.44 0.18; Al(s) -2.19 -0.44 0.18; Al(s) 0.41 -2.05 0.10"}, "run_times": ["a search for a fragment's poses with the learned potential PET-MAD (87 atoms): 348 s on 16 vCPUs (AMD EPYC).", "relaxations with a learned potential, and not DFT (87 atoms): 18 s on one shared H100.", "rev-vdW-DF2 relaxation of a slab, 4 runs (84 to 87 atoms): 28 to 287 s each on 16 vCPUs (AMD EPYC).", "rev-vdW-DF2 single point on a slab, with a search for lower electronic states, 3 runs (84 to 87 atoms): 19 to 306 s each on 16 vCPUs (AMD EPYC).", "r²SCAN+rVV10 single point on a slab, with a search for lower electronic states, 2 runs (84 to 87 atoms): 89 to 300 s each on 16 vCPUs (AMD EPYC).", "optB88-vdW single point on a slab, with a search for lower electronic states, 2 runs (84 to 87 atoms): 42 to 242 s each on 16 vCPUs (AMD EPYC).", "RPBE single point on a slab, with a search for lower electronic states, 2 runs (84 to 87 atoms): 21 to 202 s each on 16 vCPUs (AMD EPYC).", "rev-vdW-DF2 force constants of an adsorbate by finite differences in the DFT code (87 atoms): 403 s on 16 vCPUs (AMD EPYC)."]}